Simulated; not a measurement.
{"formula": "CsScF4", "space_group": "Cmcm", "property": "relaxed structure and formation energy", "method": {"name": "r²SCAN", "program": "dft", "known_error": "On oxides and halides in our tests, it missed measured formation enthalpies by 0.07 eV per atom and volumes by 1% on average. Its competing phases and elements may have used any of our builds. Put on one zero, their energies agreed within 0.13 meV per atom in nine of ten, but about one magnetic run in fifty ended in another state."}, "notes": ["A learned potential took the relaxation's first steps, and DFT finished it. No distortion of lower symmetry was looked for, except any that an order of spins or orbitals brings, so the crystal may be unstable against one.", "The hull is built from a list of measured and predicted phases of these elements, in the same method. Most of those were relaxed by a learned potential and then loosely by DFT, which in a few left the potential's cell as it was.", "In our tests the cohesive energies of 22 transition metals missed by 0.4 eV per atom on average, and a compound carries its elements' errors in proportion.", "A label such as F1 counts that element's sites, in the structure's order.", "The formation energy is relative to bcc Cs, hcp Sc (ferromagnetic in r²SCAN, unlike the real metal; the moments lower that metal by about 40 meV per Sc atom) and F₂ molecules.", "The gap of a halide in r²SCAN is typically 25 to 35% too narrow, by our tests."], "structure": {"cell": {"a": 4.115, "b": 13.929, "c": 8.119}, "sites": [["Cs", "4c", 0, 0.2714, 0.25], ["Sc", "4a", 0, 0, 0], ["F", "4b", 0, 0.5, 0], ["F", "4c", 0, 0.0231, 0.25], ["F", "8f", 0, 0.14, 0.537]], "relaxed_in": "r²SCAN", "before_relaxation": {"source": "a calculated one, made by putting other elements into a structure from the Materials Project or the Crystallography Open Database and relaxing it with the learned potential PET-OMat", "space_group": "Cmcm", "cell": {"a": 4.167, "b": 14.17, "c": 8.225}, "sites": [["Cs", "4c", 0, 0.2743, 0.25], ["Sc", "4a", 0, 0, 0], ["F", "4b", 0, 0.5, 0], ["F", "4c", 0, 0.0199, 0.25], ["F", "8f", 0, 0.1395, 0.5325]]}}, "values": {"formation_energy_eV_per_atom": -3.891, "energy_above_hull_meV_per_atom": 9, "cohesive_energy_eV_per_atom": 5.26, "band_gap_eV": 6.68, "gap_is_direct": false, "least_direct_gap_eV": 6.81, "density_g_per_cm3": 3.62, "volume_Å3_per_atom": 19.39, "magnetic_order": "none", "dimensions_of_bonding": 3, "is_polar": false, "nearest_neighbours_Å": {"Sc–F": 1.97, "Cs–F": 2.96}, "neighbours": {"Cs": "7 F (6 at 2.96 and 1 at 3.46 Å) [2 more F at 3.78 Å]", "Sc": "6 F (2 at 1.97 and 4 at 2.06 Å) [ScF₆ octahedron]", "F1": "2 Sc at 2.06 Å (180° apart)", "F2": "2 Sc at 2.06 Å (162° apart) and 1 Cs at 3.46 Å", "F3": "1 Sc at 1.97 Å and 3 Cs at 2.96 Å"}, "lowest_mixture_of_other_formulas": [{"formula": "Cs2ScF5", "space_group": "Pnma", "share_of_atoms": 0.533, "formation_energy_eV_per_atom": -3.702, "structure_is_by_analogy": true}, {"formula": "CsSc3F10", "space_group": "Pmma", "share_of_atoms": 0.467, "formation_energy_eV_per_atom": -4.124, "structure_is_from": "the Materials Project"}], "energy_above_that_mixture_meV_per_atom": 8}, "notes_on_the_results": {"notes": ["Through its 6 F, Sc shares corners with 4 Sc (Sc–F–Sc 162 to 180°). That count leaves out Cs.", "The crystal lies 9 meV per atom above another structure of this formula, one built by analogy with a form of CsVF₄, in space group Pmmn. That structure has a formation energy of −3.900 eV per atom and 17.9 Å³ per atom, and is listed with 24 atoms in its primitive cell. On its own mesh of k-points, that structure's gap is 6.8 eV in r²SCAN.", "No moments survive from a start with parallel spins.", "The band gap is indirect, from a point near k = (0.47, 0, 0.05) to the zone-boundary point k = (0, 1, 0). The least direct gap lies at Γ. Here k is in the reciprocal axes of the conventional cell."]}, "run_times": {"relaxation_and_ground_state": ["The learned potential PET-MAD, first guess at the structure, which DFT may not use (12 atoms): 16 s on 4 vCPUs (AMD EPYC).", "r²SCAN single point, 2 runs (12 atoms): 6 s (162 k-points) and 9 s (48 k-points, spin-polarised) on 4 vCPUs (AMD EPYC 9R45).", "r²SCAN relaxation (12 atoms, 48 k-points, 6 steps): 11 s on 4 vCPUs (Intel Xeon Platinum 8488C).", "r²SCAN single point with band energies, 3 runs (12 atoms, 48 k-points): from 6 s (bands at 15 k-points) to 18 s (bands at 73 k-points) on 4 vCPUs, summing to 35 s.", "Together these used 5.1 vCPU-minutes."]}}